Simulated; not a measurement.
{"formula": "Sn", "space_group": "Fd-3m", "property": "Seebeck coefficient against doping and temperature", "of": {"carriers": "electrons"}, "method": {"name": "Boltzmann equation at a constant relaxation time, on r²SCAN's bands with spin–orbit coupling", "program": "The DFT code and BoltzTraP2 26.3.1", "known_error": "In our tests on six undoped semimetals at 300 K, it had the wrong sign in four, and missed the measured coefficients by 9 to 177 μV/K. Our only test on a doped crystal whose bands overlap by over 0.1 eV in r²SCAN was Cu₃SbSe₄, which is really a semiconductor, and there it missed measured coefficients by up to 340 μV/K."}, "notes": ["BoltzTraP2 interpolated the bands from 275 k-points that symmetry leaves distinct, and misses further points near the edges by about 1 meV.", "Each mass is that of one parabolic band with as many electrons and the same conductivity or Seebeck coefficient. Those are of the electrons alone, and count the undoped crystal's own among them.", "While one sign of carrier conducts, the coefficient depends on how the relaxation time changes with energy, and not on its length. The second set of values has scattering in proportion to the density of states, which in doped crystals missed measurements by more, nearly always falling short, and sometimes had the wrong sign. Among undoped semimetals it had the measured sign in CoSi, NbP, NbAs and TaAs, but on r²SCAN's bands not in Fe₂VAl.", "Doping only moves the Fermi level in the static crystal's bands, which is crude at 10²¹ per cm³. Phonon drag and polarons are left out, and whether the crystal can be so doped or so heated isn't calculated."], "caution": "Some of these results are doubtful; see the notes after them.", "values": {"net_doping_per_cm3": [1e+18, 1e+19, 1e+20, 1e+21], "seebeck_coefficient_microvolt_per_K": {"300 K": [-68, -72, -63, -21], "600 K": [-88, -94, -104, -40], "900 K": [-93, -99, -122, -60]}, "seebeck_coefficient_with_scattering_by_density_of_states_microvolt_per_K": {"300 K": [-40, -46, -44, -2], "600 K": [-49, -54, -64, -5], "900 K": [-54, -57, -69, -9]}, "conductivity_over_relaxation_time_1e18_per_ohm_m_s": {"300 K": [10, 11, 25, 170], "600 K": [14, 15, 27, 160], "900 K": [19, 20, 30, 160]}, "undoped_seebeck_coefficient_microvolt_per_K": {"300 K": -67, "600 K": -87, "900 K": -93}, "undoped_seebeck_coefficient_with_scattering_by_density_of_states_microvolt_per_K": {"300 K": -39, "600 K": -49, "900 K": -53}, "undoped_conductivity_over_relaxation_time_1e18_per_ohm_m_s": {"300 K": 9.9, "600 K": 14, "900 K": 19}, "undoped_carriers_of_each_sign_per_cm3": {"300 K": 2.6e+19, "600 K": 3.9e+19, "900 K": 5.9e+19}, "fermi_level_above_the_conduction_band_bottom_eV": {"300 K": [0.05, 0.06, 0.15, 0.55], "600 K": [0.05, 0.06, 0.14, 0.54], "900 K": [0.04, 0.05, 0.13, 0.53]}, "conductivity_mass_in_electron_masses": {"300 K": [0.11, 0.11, 0.12, 0.17], "600 K": [0.12, 0.12, 0.12, 0.17], "900 K": [0.13, 0.13, 0.13, 0.18]}, "seebeck_mass_in_electron_masses": {"300 K": [0.5, 0.5, 0.51, 0.69], "600 K": [0.51, 0.51, 0.53, 0.67], "900 K": [0.54, 0.54, 0.55, 0.68]}, "highest_power_factor_over_relaxation_time_1e10_W_per_m_K2_s": {"300 K": 10, "600 K": 33, "900 K": 63}, "doping_at_that_power_factor_per_cm3": {"300 K": 1e+20, "600 K": 2e+20, "900 K": 4e+20}, "seebeck_coefficient_at_that_power_factor_microvolt_per_K": {"300 K": -58, "600 K": -84, "900 K": -92}, "with_a_coefficient_of_at_least_100_microvolt_per_K": {"highest_power_factor_over_relaxation_time_1e10_W_per_m_K2_s": {"600 K": 31, "900 K": 62}, "doping_at_that_power_factor_per_cm3": {"600 K": 1e+20, "900 K": 3e+20}, "seebeck_coefficient_at_that_power_factor_microvolt_per_K": {"600 K": -100, "900 K": -100}}, "overlap_of_these_bands_eV": 0.15}, "structure": {"origin_choice": 2, "cell": {"a": 6.566}, "sites": [["Sn", "8a", 0.125, 0.125, 0.125]], "relaxed_in": "r²SCAN", "starting_structure": "a measured one from the Crystallography Open Database"}, "ground_state": {"method": "r²SCAN", "program": "dft", "energy_above_hull_meV_per_atom": 0, "magnetic_order": "none"}, "notes_on_the_results": {"notes": ["The undoped crystal's own electrons and holes change the coefficient by 10 μV/K or more up to 10¹⁹ per cm³ at 300 K, up to 10²⁰ at 600 K and up to 10²⁰ at 900 K, and the second set's often at heavier doping and lower temperature too. Those values hang on the overlap, and on giving electrons and holes the same relaxation time. r²SCAN can close a real gap. HSE06 gives these bands no gap.", "The bands have an overlap of 0.15 eV, against a gap or overlap of under 0.05 eV without spin–orbit coupling. A narrow gap or an overlap can change much with the method, and these results with it.", "Within 0.3 eV of their bottom, the conduction bands have minima at L (4 valleys) and at Γ (one valley, 0.15 eV higher). Valleys with a barrier of under 15 meV between them count as one.", "If the real crystal has a gap, even HSE06 may leave it too narrow or closed, since the structure was relaxed without one, which can move the bonds that set it.", "The undoped values hang on the overlap, and the coefficient above all on the assumption that electrons and holes have the same relaxation time.", "The highest power factor is sought among the dopings of 10¹⁷ to 10²¹ per cm³ that give the coefficient the carriers' own sign, and leave the Fermi level within 0.5 eV of the overlap. At 300, 600 and 900 K its coefficient is under 100 μV/K in size, so the carriers' own conduction of heat would leave a poor thermoelectric.", "The remaining notes are on the crystal's structure and ground state.", "The ground state's bands, in r²SCAN, touch or overlap only slightly, and that functional can close a real gap."]}, "run_times": {"this_property": ["r²SCAN+SOC single point with band energies, 4 runs (2 atoms, 9×9×9 k-mesh): from 14 s (bands at 57 k-points) to 22 s (bands at 147 k-points) on 4 vCPUs, summing to 76 s.", "BoltzTraP2, band interpolation and Boltzmann transport (2 atoms, 5 bands, 275 irreducible k-points): 19 s on 4 vCPUs (AMD EPYC).", "BoltzTraP2, band interpolation and search for valleys (2 atoms, 5 bands, 275 irreducible k-points): 18 s on 4 vCPUs (AMD EPYC).", "Together these used 7.5 vCPU-minutes."]}}